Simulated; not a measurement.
{"formula": "Cs2RbMgF5", "space_group": "Immm", "property": "effective masses", "method": {"name": "r²SCAN without spin–orbit coupling or phonons, as the bare bands' conductivity masses, averaged over each edge's carriers at 300 K", "program": "The DFT code and BoltzTraP2 26.3.1", "known_error": "We have no test on bands as narrow as its holes', whose masses depend strongly on the functional, and whose real carriers often hop as small polarons, while in our tests the electrons' masses of 12 semiconductors were 8% off HSE06's."}, "notes": ["A carrier's mass is the harmonic mean over directions.", "The distance to the next band is the least at one k-point, among the states within 0.1 eV of the edge.", "The remaining notes are on the crystal's structure and ground state.", "The gap of a halide in r²SCAN is typically 25 to 35% too narrow, by our tests."], "structure": {"cell": {"a": 4.072, "b": 6.352, "c": 13.598}, "sites": [["Cs", "4i", 0, 0, 0.2832], ["Rb", "2b", 0, 0.5, 0.5], ["Mg", "2d", 0.5, 0, 0.5], ["F", "2c", 0.5, 0.5, 0], ["F", "8l", 0, 0.2751, 0.1048]], "relaxed_in": "r²SCAN", "starting_structure": "a calculated one from the Alexandria database"}, "values": {"electron_mass_mₑ": 0.57, "electron_masses_by_direction_mₑ": {"along b": 0.47, "along a": 0.51, "along c": 0.85}, "electron_density_of_states_mass_mₑ": 0.57, "effective_density_of_conduction_states_at_300_K_per_cm3": 1.1e+19, "conduction_bottom_at": "Γ", "distance_to_the_next_conduction_band_eV": 0.28, "hole_mass_mₑ": 7.2, "hole_masses_by_direction_mₑ": {"along c": 4.3, "along a": 8.9, "along b": 14}, "hole_density_of_states_mass_mₑ": 15, "effective_density_of_valence_states_at_300_K_per_cm3": 1.4e+21, "valence_top_at": "Γ", "distance_to_the_next_valence_band_eV": 0.0}, "ground_state": {"method": "r²SCAN", "program": "dft", "energy_above_hull_meV_per_atom": 35, "magnetic_order": "none"}, "run_times": {"this_property": ["r²SCAN single point with band energies (9 atoms, 48 k-points, bands at 65 k-points): 16 s on 4 vCPUs (Intel Xeon).", "r²SCAN single point with band energies, 4 runs (9 atoms, 48 k-points): from 8 s to 16 s (both of those: bands at 320 k-points) on 16 vCPUs, summing to 43 s.", "BoltzTraP2, band interpolation and Boltzmann transport (9 atoms, 9 bands, 500 irreducible k-points): 10 s on 4 vCPUs (AMD EPYC).", "Together these used 13 vCPU-minutes."]}}